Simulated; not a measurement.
{"formula": "Sc2Al", "space_group": "P6_3/mmc", "property": "relaxed structure and ground state", "method": {"name": "HSEsol", "program": "dft", "in_general": "The crystal is relaxed with density functional theory in a plane-wave PAW code, using HSEsol, a hybrid of PBEsol with a quarter of exact exchange at short range, with spin. DFT starts from a learned potential's guess (PET-MAD or PET-OMat) where that lies near the starting structure, and from the starting structure too where the guess goes far. A few collinear magnetic orders are tried wherever a moment survives, and the relaxation keeps the starting symmetry unless such an order lowers it. All this is at 0 K, for perfectly ordered crystals, without zero-point energy, spin–orbit coupling, a Hubbard U or long-range dispersion forces. Here r²SCAN relaxes each crystal first and searches its magnetic orders. HSEsol then relaxes it again on a coarser k-mesh, and its energy is corrected to the usual mesh by the change that r²SCAN shows between the two. In HSE06, where we tested it, that leaves an error of about 2 meV per atom in an insulator, and up to 20 in a metal. Where both functionals give a crystal no moments and a gap of over 0.15 eV, and r²SCAN shows that the coarser mesh displaces its structure, that is corrected in the same way.", "caveats": ["HSEsol keeps HSE06's screening length, which HSE06's authors chose partly by its agreement with 13 solids' measured band gaps."]}, "notes": ["HSEsol began from r²SCAN's result, and ran on a coarser k-mesh. Its energy is corrected to the usual mesh by the change that r²SCAN shows between the two, which in a metal leaves it uncertain by 5 to 20 meV per atom."], "structure": {"cell": {"a": 4.855, "c": 6.122}, "sites": [["Sc", "2a", 0, 0, 0], ["Sc", "2c", "1/3", "2/3", 0.25], ["Al", "2d", "1/3", "2/3", 0.75]], "relaxed_in": "HSEsol", "starting_structure": "a calculated one from the Materials Project", "before_relaxation": {"space_group": "P6_3/mmc", "cell": {"a": 4.893, "c": 6.161}, "sites": [["Sc", "2a", 0, 0, 0], ["Sc", "2c", "1/3", "2/3", 0.25], ["Al", "2d", "1/3", "2/3", 0.75]]}}, "values": {"volume_Å3_per_atom": 20.83, "density_g_per_cm3": 3.11, "formation_energy_eV_per_atom": -0.386, "band_gap_eV": 0.0, "magnetic_order": "ferromagnetic", "net_spin_moment_μB_per_formula_unit": 0.59, "largest_atomic_spin_moment_μB": 0.25}, "notes_on_the_results": {"notes": ["Relaxed Sc₂Al: space group P6_3/mmc, 6 atoms in the primitive cell, 20.83 Å³ per atom, 3.11 g/cm³", "Neighbours: Sc1 has 8 Sc (2 at 3.06 and 6 at 3.19 Å) and 6 Al at 3.19 Å. Sc2 has 5 Al (3 at 2.80 and 2 at 3.06 Å) and 6 Sc at 3.19 Å. Al has 11 Sc (3 at 2.80, 2 at 3.06 and 6 at 3.19 Å).", "Formation energy: −0.386 eV per atom, from hcp Sc (space group P6_3/mmc, ferromagnetic in the lowest state that our search found in HSEsol, unlike the real metal) and fcc Al (space group Fm-3m).", "Magnetism: ferromagnetic, with a net moment of 0.59 μB per formula unit (μ₀M = 0.110 T). The moments within atomic spheres, whose radii are about 0.4 of each atom's shortest bond and so grow with it, are Sc1 0.25, Sc2 0.12 μB. This order is the lowest that a search in r²SCAN found from eight collinear starts. In r²SCAN itself, the state without moments lies 7.7 meV per Sc above parallel spins.", "r²SCAN had relaxed the crystal to 21.29 Å³ per atom.", "Band gap (HSEsol): none, so it is a metal."]}, "run_times": {"this_calculation": ["r²SCAN single point, 12 runs: from 5 s (6 atoms, 100 k-points, spin-polarised) to 41 s (12 atoms, 192 k-points, spin-polarised, light settings) on 4 vCPUs, summing to 2.7 min.", "r²SCAN single point, 2 runs (12 atoms, 192 k-points, spin-polarised, light settings): 7 to 11 s each on 16 vCPUs (AMD EPYC).", "r²SCAN relaxation (6 atoms, 384 k-points, spin-polarised, 4 steps): 9 s on 16 vCPUs (AMD EPYC).", "r²SCAN single point, 2 runs (6 atoms, 294 k-points, spin-polarised, light settings): 23 to 45 s each on 4 vCPUs (Intel Xeon).", "HSEsol single point, 2 runs (6 atoms, 100 k-points): 13 s and 42 s (spin-polarised) on 16 vCPUs (AMD EPYC).", "HSEsol relaxation, 2 runs (6 atoms, 100 k-points, 4 steps): 61 s and 2.0 min (spin-polarised) on 16 vCPUs (AMD EPYC).", "Together these used 86 vCPU-minutes."]}}